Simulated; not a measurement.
{"formula": "MgB12H12", "space_group": "Cc", "property": "refractive index and optical absorption", "method": {"name": "r²SCAN+rVV10 by independent particles, moved to HSE06's gap, without excitons, local fields, phonons or spin–orbit coupling", "program": "dft", "known_error": "In our tests on 54 crystals with direct gaps over 1.2 eV, it missed the refractive index measured below the gap by 3% on average, while Abbe numbers were about a quarter too high, and absorption near the edge was often only half the measured."}, "notes": ["Local fields would lower the index and the absorption most for light polarised perpendicular to its layers. In our tests on four layered semiconductors, that index less the one within the layers was 0.2 to 0.6 too high, so a large birefringence may be half the real one, and a small one many times too small or of the wrong sign.", "The remaining notes are on the crystal's structure and ground state.", "The gap in r²SCAN+rVV10 is typically 20 to 30% too narrow, by our tests."], "values": {"refractive_index_at_long_wavelengths": 1.89, "electronic_permittivity": 3.56, "refractive_index_at_589_nm": 1.92, "refractive_index_at_589_nm_by_polarisation": {"nearly perpendicular to the ab plane": 1.89, "at 3° from a": 1.93, "along b": 1.94}, "birefringence_at_long_wavelengths": 0.038, "birefringence_at_589_nm": 0.042, "abbe_number": 39, "onset_of_direct_absorption_at_1_per_μm_eV": 6.22, "onset_above_band_gap_eV": 0.23, "onset_of_direct_absorption_at_10_per_μm_eV": 6.52, "direct_absorption_at_589_nm_per_μm": 0, "efficiency_of_an_ideal_solar_cell_0.5_μm_thick_by_direct_absorption_percent": 0.0}, "structure": {"cell": {"a": 6.517, "b": 11.862, "c": 10.852, "beta": 92.34}, "sites": [["Mg", "4a", 0.0111, 0.177, -0.0104], ["B", "4a", 0.0334, 0.1592, 0.6589], ["B", "4a", 0.0782, 0.2819, 0.5697], ["B", "4a", 0.0859, 0.039, 0.5673], ["B", "4a", 0.1595, 0.2355, 0.4236], ["B", "4a", 0.1668, 0.0872, 0.4208], ["B", "4a", 0.2401, 0.1623, 0.5585], ["B", "4a", 0.2511, 0.3431, 0.949], ["B", "4a", 0.3282, 0.4172, 0.0864], ["B", "4a", 0.3261, 0.269, 0.0849], ["B", "4a", 0.4037, 0.2201, 0.9398], ["B", "4a", 0.4129, 0.4619, 0.9395], ["B", "4a", 0.4572, 0.3404, 0.8482], ["H", "4a", 0.063, 0.1591, 0.7679], ["H", "4a", 0.0777, 0.343, 0.9071], ["H", "4a", 0.1528, 0.0463, 0.1138], ["H", "4a", 0.1365, 0.3676, 0.6154], ["H", "4a", 0.2035, 0.2188, 0.1443], ["H", "4a", 0.2101, 0.4683, 0.1451], ["H", "4a", 0.2757, 0.2877, 0.3616], ["H", "4a", 0.2879, 0.0383, 0.3618], ["H", "4a", 0.3349, 0.1349, 0.8958], ["H", "4a", 0.35, 0.453, 0.3908], ["H", "4a", 0.4131, 0.1651, 0.6], ["H", "4a", 0.4266, 0.3404, 0.7398]], "relaxed_in": "r²SCAN+rVV10", "starting_structure": "a guess, made by putting other elements into another crystal's structure, and relaxing or resizing it with learned potentials"}, "ground_state": {"method": "r²SCAN+rVV10", "program": "dft", "energy_above_hull_meV_per_atom": 0, "magnetic_order": "none"}, "notes_on_the_results": {"notes": ["Every transition is moved up by 0.70 eV, which makes the least direct gap 6.12 eV, as in HSE06. The band gap in HSE06 is 5.98 eV, and without phonons nothing is absorbed between the two.", "The transition across r²SCAN+rVV10's least direct gap, at Γ, is forbidden or nearly so: its Kane energy 2|p|²/m is under 0.01 eV. The first transition at that point whose mean Kane energy is 1 eV or more lies 1.30 eV higher.", "Some polarisation reaches 1 per μm at 6.19 eV, and at 6.29 eV all of them do, a spread of 0.11 eV. The first polarisation lies at 30° from c and the last at 28° from a, 90° apart.", "Up to 13 eV, the mean ε₂, smoothed by 0.1 eV, has peaks of 2.5 at 6.9 eV, 9.7 at 8.3 eV and 6.2 at 10.5 eV.", "The onsets share the error of HSE06's gap. In our tests on crystals other than halides to which it gave 4 to 6 eV, HSE06 missed 14 measured band gaps by 0.4 eV on average, nearly always too narrow, and 28 edges of absorption by as much, either way."]}, "run_times": {"this_property": ["HSE06 single point with band energies (50 atoms, 18 k-points, bands at 8 k-points): 44 s on 16 vCPUs (AMD EPYC).", "r²SCAN+rVV10 single point with independent-particle optics (50 atoms, 48 k-points, 168 bands, k·p interpolation between the k-points): 83 s on 16 vCPUs (Intel Xeon).", "r²SCAN+rVV10 single point with independent-particle optics (50 atoms, 48 k-points, 1 k-point for the optics, 77 empty bands): 24 s on 16 vCPUs (AMD EPYC).", "Together these used 40 vCPU-minutes."]}}